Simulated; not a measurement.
{"formula": "MnCuAl2", "space_group": "P4/mmm", "property": "optical response and colour of a metal", "method": {"name": "r²SCAN", "program": "dft", "known_error": "In our tests on 21 metals, its reflectance near 633 nm missed the measured one by 4 percentage points in the median, but by 19 to 28 in copper, TiN and AuAl₂, and in an earlier test by 38 in VN."}, "notes": ["The spectrum is that of independent particles, without local fields or spin–orbit coupling. The free electrons' damping isn't calculated, but taken as 0.1 eV. The transitions between bands are smeared by 0.1 eV, and their lifetimes, which would smooth peaks and dips, are left out.", "A reflectance is a flat surface's at normal incidence, and the colour is that of its mirror reflection in daylight. They and ε are means over polarisations. The film is free-standing and has that mean ε, and the sunlight is AM1.5G. The sphere is far smaller than the wavelength, and a value for a range is a mean over photon energy.", "r²SCAN puts the filled d bands of Cu too high, so any transitions from them begin too low, in a true metal by some tenths of an eV. These are the figures of the magnetic order that is given, and can change much with that order. The plasma energy and colour can be far off if the moments are false.", "The lowest plasmon is taken as the first energy at which ε₁ rises through zero with an ε₂ under 2, or under 5 if that zero is sharp. The strongest peak of energy loss can lie far higher. Over 8 eV ε₁ often grazes zero, so the plasmon can be many eV wide, and another zero could have counted. Its energy hasn't been tested against measurement.", "The remaining notes are on the crystal's structure and ground state.", "r²SCAN can give a metal moments that are too large, or that the real one lacks, and can choose the wrong order."], "values": {"unscreened_plasma_energy_of_free_electrons_eV": 6.21, "least_unscreened_plasma_energy_over_polarisations_eV": 5.81, "polarisation_of_plasmon_and_onset": "along c", "lowest_plasmon_eV": 17.57, "interband_onset_eV": null, "reflectance_percent": {"450 nm": 50, "550 nm": 52, "633 nm": 51, "650 nm": 51}, "permittivity_at_633_nm": {"ε1": 2.2, "ε2": 18}, "interband_ε2": {"0.5 eV": 25, "0.75 eV": 19, "1 eV": 12, "1.25 eV": 9.9, "1.5 eV": 12, "2 eV": 18, "3 eV": 12, "5 eV": 11}, "colour_CIELAB": {"L*": 77, "a*": -2, "b*": 2, "C*": 3}, "sunlight_absorbed_by_an_opaque_piece_percent": 41, "daylight_through_a_10_nm_film_percent": 25, "width_of_hyperbolic_range_eV": 0.0, "absorption_of_a_small_sphere_in_water_um2_per_um3": {"400 to 700 nm": 16, "700 to 1350 nm": 7.9}, "mean_interband_ε2_from_800_to_2500_nm": 14}, "structure": {"cell": {"a": 3.915, "c": 3.468}, "sites": [["Mn", "1a", 0, 0, 0], ["Cu", "1c", 0.5, 0.5, 0], ["Al", "2e", 0, 0.5, 0.5]], "relaxed_in": "r²SCAN", "starting_structure": "a calculated one from the Alexandria database"}, "ground_state": {"method": "r²SCAN", "program": "dft", "energy_above_hull_meV_per_atom": 0, "magnetic_order": "ferromagnetic"}, "notes_on_the_results": {"notes": ["The free electrons' plasma energy is 6.21 eV (5.8 across c and 7.0 along c). The plasmon is given for light polarised along c, where the crystal conducts best. That polarisation's ε₁ first rises through zero at 1.54 eV, but with an ε₂ of 16 that is too damped to count as a plasmon. The lowest zero that is sharp, or has little loss, is the plasmon at 17.57 eV.", "Up to 8 eV, the mean ε₂ of the transitions between bands has a local peak of 18 at 2.1 eV. For light polarised along c, the ε₂ of the transitions between bands is already over 1 at 0.3 eV, the lowest energy that is looked at, so no onset is given. A clear window, in which it stays under 1 just above the plasmon, is looked for only where the plasmon lies under 5 eV.", "At 633 nm, by axis, ε is 4.6 + 18i across c and −2.5 + 20i along c. Depending on the polarisation, it reflects 48% across c and 56% along c, a contrast of 8 points.", "Between 0.5 and 5 eV, a small sphere of it in water absorbs with its most prominent peak at 1.40 eV, where its cross-section for each volume is 12 μm² per μm³ and ε is −0.84 + 11i for the polarisation that absorbs most. By 5 eV that cross-section has risen further, to 47. The sphere's plasmon needs ε₁ near −3.5 and a small ε₂.", "From 1.71 eV to 2.38 eV, ε₁ is negative for one polarisation and positive for another, and that is the widest of several such stretches. But to count as hyperbolic it has to be larger in size than ε₂ in both, and no such range is 0.05 eV wide. Within that stretch it comes nearest at 2.12 eV, where ε is 3.5 + 19i across c and −3.1 + 18i along c."]}, "run_times": {"this_property": ["r²SCAN single point with independent-particle optics (4 atoms, 3,744 k-points, 1,872-point k-mesh for the optics, 45 bands, k·p interpolation between the k-points, spin-polarised): 96 s on 4 vCPUs (AMD EPYC)."]}}